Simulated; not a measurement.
{"formula": "Tl2HfSnTe4", "space_group": "P2/m", "property": "spin–orbit splittings at the band edges", "method": {"name": "r²SCAN with spin–orbit coupling", "program": "dft", "known_error": "In our tests on 11 semiconductors with no atom heavier than tellurium, r²SCAN's split-off energies were typically 5% under the measured ones (in Carrier and Wei, arXiv:cond-mat/0403409), while its gaps are usually too narrow, and its spin splittings have had only one test against measurement (Sakano et al., arXiv:1205.3005)."}, "notes": ["The bands, and so the gap, were made self-consistent with spin–orbit coupling, with no atom moved."], "caution": "The crystal's structure or ground state is in some doubt; see the notes after the results.", "structure": {"cell": {"a": 7.664, "b": 4.291, "c": 8.242, "beta": 106.51}, "sites": [["Tl", "1a", 0, 0, 0], ["Tl", "1e", 0.5, 0.5, 0], ["Hf", "1f", 0, 0.5, 0.5], ["Sn", "1g", 0.5, 0, 0.5], ["Te", "2m", 0.2192, 0, 0.7048], ["Te", "2n", 0.2415, 0.5, 0.2878]], "relaxed_in": "r²SCAN+rVV10", "starting_structure": "a calculated one from the Alexandria database"}, "values": {"r²SCAN_gap_without_the_coupling_eV": 0.06, "r²SCAN_gap_with_the_coupling_eV": 0.0}, "ground_state": {"method": "r²SCAN+rVV10", "program": "dft", "energy_above_hull_meV_per_atom": 6, "magnetic_order": "none"}, "notes_on_the_results": {"notes": ["With the coupling any gap is under 0.05 eV in this functional, so there are no band edges to tell of.", "HSE06 with the coupling keeps a gap, of 0.26 eV.", "The remaining notes are on the crystal's structure and ground state.", "In r²SCAN+rVV10, a gap as narrow as this crystal's is often half the real one, or less.", "Spin–orbit coupling takes the ground state's density of states at the Fermi level from 0.00 to 0.02 per eV per atom."]}, "run_times": {"this_property": ["r²SCAN single point, 2 runs (8 atoms): 6 s (36 k-points) and 16 s (144 k-points) on 4 vCPUs (Intel Xeon).", "r²SCAN single point (8 atoms, 336 k-points): 13 s on 16 vCPUs (Intel Xeon).", "r²SCAN single point with band energies (8 atoms, 168 k-points, bands at 255 k-points): 22 s on 16 vCPUs (Intel Xeon).", "r²SCAN single point with band energies, 2 runs (8 atoms, 168 k-points): 36 s (bands at 15 k-points) and 56 s (bands at 46 k-points) on 4 vCPUs (Intel Xeon).", "r²SCAN+SOC single point with band energies (8 atoms, 120 k-points, with a search for the band edges over many further k-points): 25 s on 16 vCPUs (Intel Xeon).", "Together these used 24 vCPU-minutes."]}}